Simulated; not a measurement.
{"formula": "RbCeZn2Cl8", "space_group": "R-3", "property": "refractive index and optical absorption", "method": {"name": "r²SCAN+U by independent particles, moved to HSE06's gap, without excitons, local fields, phonons or spin–orbit coupling", "program": "dft", "known_error": "We have no test on magnets, and in our tests on 54 other crystals with direct gaps over 1.2 eV, it missed the refractive index measured below the gap by 3% on average."}, "notes": ["Spin–orbit coupling, which is left out, splits a partly filled f shell, and may change the gap and this spectrum markedly.", "The onsets share the error of HSE06's gap. We have no test on such magnets, and in our tests on 44 magnetic insulators of 3d metals HSE06 missed the measured gap by 0.7 eV on average.", "Coordinates of k are in the reciprocal axes of the conventional cell.", "The remaining notes are on the crystal's structure and ground state.", "In our tests on UO₂, CeO₂ and CeF₃, the gap in r²SCAN+U was about 1 to 3 eV too narrow (against the measured gaps in Chen and Kaltsoyannis, J. Phys. Chem. C 126, 11426, 2022; Lukens et al., Chemical Science, 2023; and Itoh et al., Journal of Luminescence, 2009).", "r²SCAN+U can choose the wrong magnetic order, or give one to a crystal that really has none."], "caution": "Some of these results are doubtful; see the notes after them.", "values": {"refractive_index_at_long_wavelengths": 1.63, "electronic_permittivity": 2.67, "refractive_index_at_589_nm": 1.65, "refractive_index_at_589_nm_by_polarisation": {"across c": 1.65, "along c": 1.66}, "birefringence_at_long_wavelengths": 0.013, "birefringence_at_589_nm": 0.014, "abbe_number": 58, "onset_of_direct_absorption_at_1_per_μm_eV": 6.2, "onset_above_band_gap_eV": 1.33, "onset_of_direct_absorption_at_10_per_μm_eV": 7.64, "direct_absorption_at_589_nm_per_μm": 0, "efficiency_of_an_ideal_solar_cell_0.5_μm_thick_by_direct_absorption_percent": 0.0}, "structure": {"cell": {"a": 6.477, "c": 28.265}, "sites": [["Rb", "3a", 0, 0, 0], ["Ce", "3b", 0, 0, 0.5], ["Zn", "6c", 0, 0, 0.2548], ["Cl", "6c", 0, 0, 0.332], ["Cl", "18f", 0.0045, 0.3507, 0.5576]], "relaxed_in": "r²SCAN+U (U = 1 eV on Ce)", "starting_structure": "a calculated one from the Alexandria database"}, "ground_state": {"method": "r²SCAN+U", "program": "dft", "energy_above_hull_meV_per_atom": 43, "magnetic_order": "ferromagnetic", "kind_of_order_is_decided_in_this_method": false}, "notes_on_the_results": {"notes": ["Every transition is moved up by 2.71 eV, which makes the least direct gap 4.86 eV, as in HSE06. That is also its band gap.", "The transition across r²SCAN+U's least direct gap, at the zone-boundary point k = (0.5, 0, 0.5), is forbidden or nearly so: its Kane energy 2|p|²/m is under 0.01 eV. No transition at that point up to 3.0 eV higher has a mean Kane energy of 1 eV.", "Direct absorption that is under 1 per μm, but can still matter in a thick piece, begins at the least direct gap of 4.86 eV.", "Some polarisation reaches 1 per μm at 5.76 eV, and each has done so by 6.18 eV. But they don't all reach it at once until 6.36 eV. By axis, it is first reached at 6.18 eV across c and 5.76 eV along c.", "Up to 12 eV, the mean ε₂, smoothed by 0.1 eV, has a peak of 2.9 at 10.1 eV.", "The shift exceeds the gap that it corrects, so the strength of the absorption near the edge is uncertain. Where that absorption is strong, the index is uncertain too, even at long wavelengths. In a magnet one shift for all transitions is crude, and those within an ion's own shell, which colour many such crystals, are missing. r²SCAN+U misplaces the f levels of Ce, so the transitions from or to them are unreliable.", "The remaining notes are on the crystal's structure and ground state.", "The magnetic order is undecided, since the lowest states are too close to rank with confidence."]}, "run_times": {"this_property": ["HSE06 single point with band energies (12 atoms, 25 k-points, bands at 3 k-points, spin-polarised): 1.9 min on 16 vCPUs (AMD EPYC).", "r²SCAN+U single point with independent-particle optics, 2 runs (12 atoms, 200 k-points, spin-polarised): 59 s (1 k-point for the optics, 35 empty bands) and 7.8 min (73 empty bands, k·p interpolation between the k-points) on 16 vCPUs (Intel Xeon).", "Together these used 2.8 vCPU-hours."]}}